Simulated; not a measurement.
{"formula": "CsInSn2F8", "space_group": "P-1", "property": "electric field gradients and quadrupole couplings", "method": {"name": "r²SCAN", "program": "dft", "known_error": "In our tests on 74 crystals, 83 quadrupole couplings of various elements lay typically 10% from the measured ones, and within 25% four times in five, though small ones can be far off."}, "notes": ["The gradients are for atoms at rest. Vzz is the tensor's principal value of largest size. A coupling is the size of eQVzz/h, for the isotope's tabulated quadrupole moment Q (Stone, IAEA, INDC(NDS)-0833, 2021). A site's number counts its element's sites in the structure's order.", "Spin–orbit coupling is left out, which can move the gradients at and beside In and Sn. In our tests it moved some heavy elements' by next to nothing, and Bi's in Bi₂Se₃ by over half.", "The remaining notes are on the crystal's structure and ground state.", "The gap of a halide in r²SCAN is typically 25 to 35% too narrow, by our tests."], "caution": "Some of these results are doubtful; see the notes after them.", "structure": {"cell": {"a": 4.983, "b": 5.34, "c": 8.565, "alpha": 82.55, "beta": 87.74, "gamma": 88.52}, "sites": [["Cs", "1a", 0, 0, 0], ["In", "1b", 0, 0, 0.5], ["Sn", "2i", 0.4794, 0.4807, 0.7302], ["F", "2i", 0.1923, 0.8027, 0.334], ["F", "2i", 0.2547, 0.8606, 0.6799], ["F", "2i", 0.2689, 0.305, 0.4411], ["F", "2i", 0.2715, 0.4127, 0.1109]], "relaxed_in": "r²SCAN", "starting_structure": "a calculated one from the Alexandria database"}, "values": {"sites": {"Cs": {"Vzz_1e21_V_per_m2": 13.6, "asymmetry": 0.89, "isotope": "133Cs", "quadrupole_coupling_size_MHz": 1.13, "highest_NQR_line_MHz": 0.222}, "In": {"Vzz_1e21_V_per_m2": 6.14, "asymmetry": 0.6, "Vzz_axis": "towards a neighbouring F", "isotope": "115In", "quadrupole_coupling_size_MHz": 115, "highest_NQR_line_MHz": 18.6}, "Sn": {"Vzz_1e21_V_per_m2": -23.9, "asymmetry": 0.21}, "F1": {"Vzz_1e21_V_per_m2": 10.7, "asymmetry": 0.24}, "F2": {"Vzz_1e21_V_per_m2": 9.58, "asymmetry": 0.44}, "F3": {"Vzz_1e21_V_per_m2": 11.9, "asymmetry": 0.29}, "F4": {"Vzz_1e21_V_per_m2": 7.4, "asymmetry": 0.28}}}, "ground_state": {"method": "r²SCAN", "program": "dft", "energy_above_hull_meV_per_atom": 41, "magnetic_order": "none"}, "notes_on_the_results": {"notes": ["By Löwdin's projections, In's p orbital along the axis of Vzz holds 0.33 electrons, and the two across it 0.33 each on average. These counts move charge from anions to cations, so they compare only between sites with like neighbours, and to about 0.03 electron. In our tests an imbalance of under 0.2 electron followed the gradient poorly.", "Where the asymmetry is near 1, Vzz's sign and axis say little."]}, "run_times": {"this_property": ["r²SCAN single point with electric field gradients (12 atoms, 168 k-points): 13 s on 16 vCPUs (Intel Xeon).", "r²SCAN single point (12 atoms, 168 k-points): 6 s on 16 vCPUs (AMD EPYC).", "Together these used 5.1 vCPU-minutes."]}}